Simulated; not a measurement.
{"formula": "CaNiAl9", "space_group": "P6_3/mmc", "property": "surface energy and work function", "of": {"face": "(1 0 -1 0)", "termination": "half a plane of Ca, with Al at 0.30 Å beneath it as cut"}, "method": {"name": "r²SCAN on a slab", "program": "dft", "known_error": "In our r²SCAN tests, work functions were 0.2 eV too low on average and up to 0.7 (37 faces of 16 crystals), and five elements' mean surface energies within 21% of measurement; compounds' are untested."}, "notes": ["The slab has no spin, so any moment that Ni would take up at the face is left out.", "The surface stress is rough: in our test on one face of a metal, it went from 0.8 to 1.9 N/m with the mesh and the thickness.", "The cut leaves half of one plane on each side, and a face that ends in a whole plane can have very different values.", "The cut breaks 26.9 Ca–Al (3.29 to 3.77 Å), 20.2 Al–Al (2.73 to 2.85 Å), 3.4 Ca–Ca (3.95 Å) and 3.4 Ni–Al (2.47 Å) bonds per nm², for the two new faces together.", "The slab is bare and stoichiometric. A learned potential (PET-OMat) chose its cut and starting positions, from which r²SCAN relaxed it. A reconstruction may have been missed, and no other thickness was tried."], "values": {"surface_energy_J_per_m2": 1.02, "work_function_eV": 3.2, "tensile_surface_stress_averaged_over_directions_N_per_m": 0.3, "outer_atoms_move_out_from_slab_middle_A": {"Ca": -0.46}}, "structure": {"cell": {"a": 7.516, "c": 7.907}, "sites": [["Ca", "2b", 0, 0, 0.25], ["Ni", "2c", "1/3", "2/3", 0.25], ["Al", "6h", 0.5229, 0.0458, 0.25], ["Al", "12k", 0.2088, 0.4176, 0.0163]], "relaxed_in": "r²SCAN", "starting_structure": "a calculated one from the Materials Project", "slab": {"atoms": 44, "thickness_A": 13.0, "surface_cell": {"a": 7.52, "b": 7.91, "gamma": 90.0}}}, "ground_state": {"method": "r²SCAN", "program": "dft", "energy_above_hull_meV_per_atom": 2, "magnetic_order": "none"}, "notes_on_the_results": {"notes": ["Another cut of this face gives 1.03 J/m², as the mean of its two sides."]}, "run_times": {"this_property": ["The learned potential PET-OMat, first guess at the structure, which DFT may not use (22 atoms): 9 s on 4 vCPUs (AMD EPYC).", "The learned potential PET-OMat, screening and relaxations of candidate slabs, 3 runs (at most 112 atoms): from 2.3 min (1 face) to 9.2 min (12 faces) on 16 vCPUs (AMD EPYC), summing to 15 min.", "r²SCAN relaxation in a fixed cell, 4 runs (25 k-points, cell with vacuum, 5 steps): from 31 s (44 atoms) to 44 s (66 atoms) on 16 vCPUs (AMD EPYC), summing to 2.4 min.", "r²SCAN single point, 7 runs: from 13 s (22 atoms, 576 k-points) to 64 s (66 atoms, 64 k-points, cell with vacuum) on 16 vCPUs (AMD EPYC), summing to 4.6 min.", "Together these used 5.8 vCPU-hours.", "These runs were for 4 cuts of its faces together."]}}